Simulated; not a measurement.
{"formula": "Sr(SCN)2", "space_group": "C2/c", "property": "point defect", "of": {"defect": "interstitial S"}, "method": {"name": "r²SCAN supercell at one k-point, searched from several starting structures in PBEsol, relaxed in VASP, given its energies by single points in our DFT code, corrected for its size, and set against HSE06's band edges", "program": "VASP 6.6.1 for the supercells' structures, with our DFT code for their energies, our DFT code for the band edges and the permittivity, and pydefect 0.10.1 for the correction", "known_error": "This sort of defect wasn't checked systematically, but donors' levels deeper than 0.1 eV were 0.4 eV from measured ones on average, and anion vacancies' 0.6 eV; formation energies were 0.5 eV off for Schottky and Frenkel pairs, nearly all in halides, and a like calculation of neutral oxygen vacancies was 0.8 eV off. All those tests but the oxygen vacancies' had VASP's energies for the supercells, and not our DFT code's. The cells weren't relaxed again in our DFT code, which would usually change the energies only slightly. A capture's relaxation and emission peak are more sensitive to that."}, "notes": ["Charges from +2 to −2 were calculated, in a supercell of 56 atoms whose images lie 10.5 Å apart. There, at one mean-value k-point, away from Γ, VASP relaxed 22 defect structures with PBEsol, and then, with r²SCAN, the best at each charge that the defect held. A relaxation stops, often at its first step in the second functional, once it is predicted to gain under 4 meV more in the first or 8 meV in the second, and that gain is counted. One that runs out of steps may have up to 50 meV left. The size correction (after Kumagai and Oba) uses a static permittivity of 5.4 to 6.9 by axis.", "The remaining notes are on the crystal's structure and ground state.", "The gap in r²SCAN is typically 20 to 30% too narrow, by our tests."], "caution": "Some of these results are doubtful; see the notes after them.", "structure": {"cell": {"a": 10.012, "b": 6.613, "c": 8.127, "beta": 90.42}, "sites": [["Sr", "4e", 0, 0.095, 0.25], ["C", "8f", 0.1182, 0.3594, 0.8957], ["N", "8f", 0.0592, 0.2187, 0.9467], ["S", "8f", 0.2012, 0.4502, 0.3228]], "relaxed_in": "r²SCAN", "starting_structure": "a measured one from the Crystallography Open Database"}, "values": {"host_band_gap_eV": 5.01, "stable_charges": [2, 1, 0, -1, -2], "transition_levels": [{"charges": "+2/+1", "above_valence_band_eV": 0.39, "below_conduction_band_eV": 4.62}, {"charges": "+1/0", "above_valence_band_eV": 0.63, "below_conduction_band_eV": 4.38}, {"charges": "0/-1", "above_valence_band_eV": 3.24, "below_conduction_band_eV": 1.77}, {"charges": "-1/-2", "above_valence_band_eV": 3.46, "below_conduction_band_eV": 1.55}], "formation_energy_with_fermi_level_at_valence_band_top_eV": {"+2": 0.53, "+1": 0.92, "0": 1.55, "-1": 4.79, "-2": 8.24}, "formation_energy_with_fermi_level_in_mid_gap_eV": 1.55, "growth_for_these_energies": {"chemical_potentials_from_elements_at_0_K_eV": {"S": 0.0}, "in_equilibrium_with": ["the phases into which the crystal would decompose, in its place", "elemental S"]}, "unpaired_electrons": {"+2": 0, "+1": 1, "0": 0, "-1": 1, "-2": 0}, "capture_of_a_carrier": {"charge_before": -1, "captures": "hole", "zero_phonon_line_eV": 3.24, "relaxation_energy_eV": null, "mean_phonon_energy_meV": null, "huang_rhys_factor": null, "classical_barrier_to_nonradiative_capture_eV": null, "emission_peak_if_radiative_eV": null, "emission_width_at_300_K_eV": null}}, "ground_state": {"method": "r²SCAN", "program": "our DFT code", "energy_above_hull_meV_per_atom": 144, "magnetic_order": "none"}, "notes_on_the_results": {"notes": ["Aligned by the mean electrostatic potential, HSE06's valence-band top lies 0.41 eV below r²SCAN's, and its conduction-band bottom 0.35 eV above r²SCAN's, whose gap is 4.25 eV with the supercell's settings. Unless it is said below, a deep level stays put while those edges move, so its depth changes by that edge's shift.", "The formation energies and levels are from single points in our DFT code with r²SCAN, at the same k-point, on the structures that VASP relaxed: the perfect cell's and the defect's at charges of +2, +1, 0, −1 and −2. The elements' energies are our DFT code's too, as the chemical potentials are. The structures, the spins, the orbitals that decide which states count and the relaxation that follows a capture are VASP's. So are r²SCAN's own gap and band edges above, and the energy by which the perfect crystal traps a carrier, which therefore compares only roughly with the energies here.", "At a charge of −2, it has 3 Sr at 2.82 to 2.94 Å, 2 N at 3.13 to 3.42 Å, 2 S at 3.28 to 3.41 Å and 2 C at 3.38 Å, and one S atom has moved 1.5 Å away from it. At a charge of −1, with one unpaired electron and 68% of the atoms' spin on one S, it has 2 S at 2.62 to 3.08 Å, 3 Sr at 3.04 to 3.17 Å and 1 N at 3.15 Å, and one S atom has moved 0.9 Å away from it. At a charge of 0, it has 1 S at 2.05 Å, and one S atom has moved 0.8 Å away from it. At a charge of +1, with one unpaired electron and 53% of the atoms' spin on one S, it has 2 S at 2.40 Å. At a charge of +2, it has 4 S at 2.36 to 2.56 Å, and 2 S atoms have moved 0.8 to 1.0 Å towards it.", "By these energies the crystal can't form from N₂ at 1000 K and 1 bar (−1.03 eV for N), so, of the growths that its competing phases allow, the one that needs the least of that gas is taken, whether or not it is the best. These energies put the crystal 140 meV per atom above its competing phases of other formulas, so it is taken as level with them, which narrows the chemical potentials' range or fixes them.", "At a charge of −1 the defect can capture a hole from the valence-band top, which frees 3.24 eV. The energy that the atoms then give to phonons is too sensitive to the small forces that were left on the initial structure, so it isn't given, and nor is what follows from it. Any error in HSE06's gap passes into these energies. The hole is taken from its band's edge, though by this method it first traps itself in this crystal, by 0.36 eV, which would lower the zero-phonon line by as much.", "With the Fermi level less than 0.89 eV below the conduction-band bottom its energy is below zero, so it would form until it had pushed the Fermi level back. No growth is in equilibrium with so unstable a crystal. Its own atoms' chemical potentials are on average 0.14 eV higher than those that are used, and one element's may be many times that, which would shift the formation energies, but not the levels.", "The size correction reaches 1.6 eV, so the energy at a charge of +2 is less sure. The level (+2/+1) lies inside r²SCAN's own valence band, and would leave the gap if it moved with that edge to HSE06's. By this method, the last hole at a charge of +2 is bound hardly more deeply, if at all, than one that traps itself in the perfect crystal, which gains 0.36 eV with its self-interaction avoided. So it may belong or pass to the host, and that charge may not be stable. The charges +1 and −1 are stable by 0.12 eV at most, which is within this method's error, so they may not all be stable. Each charge's spin was chosen at a k-point that splits degenerate levels, and in PBEsol unless another came close there, so a higher one may be the true one. Only its likeliest places were calculated, so a lower one may have been missed. Only the nearest neighbours are listed, so longer bonds may be left out. HSE06 often makes so wide a gap too narrow, by a few tenths of an eV or, in the widest, by over 2 eV, so levels may lie further from one edge or both than is given, and one just inside the true gap may be missed. The edges' error also passes into the formation energies of charged states, and of those with a shallow or localised carrier."]}, "run_times": {"this_property": ["Our DFT code, r²SCAN single point (14 atoms, 45 k-points): 9 s on 4 vCPUs (AMD EPYC).", "Our DFT code, HSE06 single point with band energies (14 atoms, 24 k-points, bands at 8 k-points): 95 s on 16 vCPUs (AMD EPYC).", "Our DFT code, r²SCAN single point with band energies (14 atoms, 75 k-points, bands at 4 k-points): 10 s on 4 vCPUs (AMD EPYC).", "Our DFT code, r²SCAN DFPT Γ-point phonons, permittivity and Born charges with their ground state (14 atoms, 45 k-points, further k-points of its own for the field's response): 19 s on 16 vCPUs (AMD EPYC).", "pydefect, finite-size charge corrections, 19 runs: 2 to 3 s each on 4 vCPUs, summing to 41 s.", "Our DFT code, r²SCAN single point, 6 runs (1 k-point): from 35 s (56 atoms) to 72 s (57 atoms, spin-polarised, charged cell) on 4 vCPUs (Intel Xeon), summing to 4.9 min.", "Its runs, timed or not, include those on the perfect crystal, and any on an element, but not those behind its hull of competing phases."]}}